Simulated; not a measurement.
{"step": "CH2NH* → CHNH* + H*", "face": "Ti₅Si₃(0001)", "about": "Part of a network of reactions for the thermal atomic layer deposition of Ti5Si3 on itself. The slab was cut from the crystal at rev-vdW-DF2's lattice (a = 7.444, c = 5.105 Å), and is 7.7 Å thick, with its lowest 53% of atoms held and Si and Ti outermost. In rev-vdW-DF2 it had the lowest surface energy of 13 endings of 3 low-index faces that aren't polar, each in its smallest cell, at chemical potentials midway between those of the film's equilibria with its two neighbouring solids. It's a magnet in rev-vdW-DF2, with up to 0.3 μB on an atom, and the learned potentials that proposed its structures take no spin. In rev-vdW-DF2's tests of this slab with Cl, CO and an adatom, a finer k-mesh than the energies' moved an energy of adsorption by up to 0.005 eV (0.2%), and more held layers by 0.08 eV (3.8%), where the percentages are of those energies' mean size. The moments lie in the slab's held underside, and the calculated crystal has none. They vary by a few μB a cell with the method and the k-mesh, at little cost in energy. r²SCAN+rVV10 would make the clean slab a stronger magnet, and 10 meV an atom lower than without spin, but that state isn't used.", "method": "Plane-wave PAW DFT in our DFT code. rev-vdW-DF2 made the structures and vibrations, from starts that learned potentials proposed, and r²SCAN+rVV10, optB88-vdW and RPBE are single points on those structures. optB88-vdW is close kin to rev-vdW-DF2, so their agreement shows little, and RPBE has no dispersion, so it binds large fragments too weakly. A star marks what is adsorbed. Each fragment is alone in its cell on a clean face, where a film that grows is crowded and rough. Energies are electronic, with no zero-point energy unless they say so. The slab is Ti54Si36, with its lowest 48 atoms held, in a cell of 1.44 nm² by 22.5 Å, with a dipole correction. Its k-mesh is 2×2 shifted for structures and 3×3 shifted for energies, which are extrapolated from a Gaussian smearing of 0.2 eV. Each energy had a search for lower electronic states. rev-vdW-DF2's also tested for a magnet, and the other methods have spin only where it found one. Wavenumbers are with the slab held still, so by the reduced mass the stretch of a bond to one of its atoms is too low, by up to about half where that atom is much the lighter. Reactants and products are each at their lowest found, and apart, from runs that aren't among those timed here. Free molecules and solids were relaxed in rev-vdW-DF2 too, in cells and meshes of their own, and each method has one cutoff for them and the slab. Atoms count as bonded within 1.22 times the sum of their covalent radii plus 0.1 Å, and hollows of different stacking aren't told apart.", "search": "The learned potential PET-MAD began 18 scans and 40 guesses with the bonds half made, and refined the lowest, which it also tried at 24 other places. Another learned potential climbed from 32 copies of the lowest tops. DFT tried 4 of the lowest paths, and a lower one may exist. Moves between sites and conformers are taken to be faster than the step. One calculator jumped between all these structures, which is the likely cause of any warning on its trajectory's energy.", "known_errors": ["Against 15 barriers of small molecules on Ru, Rh, Ir and NiAl, derived from measurements (three are those of functionals that match molecular beams, one of them RPBE), the mean absolute error was 0.41 eV (46% of the mean size) in rev-vdW-DF2, 0.50 (55%) in r²SCAN+rVV10, 0.35 (39%) in optB88-vdW and 0.16 (18%) in RPBE. On average rev-vdW-DF2 put the 7 from the gas 0.56 eV (77%) too low, the 5 splittings on the surface 0.29 eV (31%) too low and the 3 recombinations 0.28 eV (22%) too high. In rev-vdW-DF2, 29 differences between them of over 0.2 eV (0.87 on average) were 58% off, and 86% had the right sign. So rev-vdW-DF2 missed our pass mark (0.2 eV and 25%, with differences under 50% off and 85% right in sign). RPBE met it. Trends between faces are barely tested. No measured case had a halogen, a precursor or a large ligand, or was on Mo or a silicide.", "A random 162 steps were searched again on PET-MAD alone, about three times as hard and from another seed. In rev-vdW-DF2 its top was over 0.1 eV lower (about 14% of a typical barrier) in 24, and that much higher in 11. Only 10 of the lower ones were converged saddles that lead to the products, and those were at most 0.5 eV lower.", "As a test of the program alone, VASP made r²SCAN+rVV10 single points on the same structures for 1099 steps of smaller fragments without spin. Its barriers differed from our DFT code's by a mean 0.004 eV (0.6% of their mean size), and by at most 0.03."], "outcome": "The top is a saddle that was converged on DFT's forces, with a negative curvature along its mode. DFT relaxations from its two sides gave the structures before and after it. Those could stop at 0.05 eV/Å, so either may be a shelf and no true minimum.", "top_above_the_reactants_eV": {"rev-vdW-DF2": 0.45, "r²SCAN+rVV10": 0.52, "optB88-vdW": 0.46, "RPBE": 0.52, "range": "0.07 eV, 14% of their mean size (0.07 eV without RPBE)"}, "top_above_the_free_molecule_eV": {"rev-vdW-DF2": -2.38, "r²SCAN+rVV10": -2.49, "optB88-vdW": -2.27, "RPBE": -1.28, "range": "1.21 eV, 57% of their mean size (0.22 eV without RPBE)", "signs": "agree"}, "reaction_energy_eV": {"rev-vdW-DF2": -1.54, "r²SCAN+rVV10": -1.61, "optB88-vdW": -1.51, "RPBE": -1.41, "range": "0.20 eV, 13% of their mean size (0.10 eV without RPBE)", "signs": "agree"}, "rates": {"about": "By transition-state theory, at kT/h over the highest in free energy of the top and the two sides, with no tunnelling, diffusion or count of equivalent paths. Where two fragments meet, a constant is per site, and is to be multiplied by both coverages. The adsorbate's atoms vibrate harmonically on a rigid slab, with imaginary modes and those under 50 cm⁻¹ raised to that, which understates the entropy of what is loosely bound.", "°C": [200, 300, 400], "forward": {"rev-vdW-DF2_zero_point_change_to_the_top_eV": -0.12, "rev-vdW-DF2_prefactor_over_the_top_at_300_°C_per_s": "7.4e+12", "log10_rate_constant_per_s": {"rev-vdW-DF2": [9.4, 10.0, 10.5], "r²SCAN+rVV10": [8.6, 9.4, 10.0], "optB88-vdW": [9.2, 9.9, 10.4], "RPBE": [8.6, 9.4, 10.0], "range": [0.8, 0.6, 0.5], "range_without_RPBE": [0.8, 0.6, 0.5]}}, "backward": {"rev-vdW-DF2_zero_point_change_to_the_top_eV": -0.04, "rev-vdW-DF2_prefactor_over_the_top_at_300_°C_per_s": "1.1e+13", "log10_rate_constant_per_s": {"rev-vdW-DF2": [-7.7, -4.0, -1.5], "r²SCAN+rVV10": [-9.2, -5.3, -2.5], "optB88-vdW": [-7.6, -3.9, -1.3], "RPBE": [-7.1, -3.5, -1.0], "range": [2.1, 1.8, 1.5], "range_without_RPBE": [1.6, 1.4, 1.2]}}, "from_the_gas": {"about": "Of an ideal gas that is trapped at every collision, and then either leaves or takes this step, on 15 sites a nm².", "collisions_per_site_and_s_at_10_Pa": [15000.0, 14000.0, 13000.0], "log10_chance_per_collision": {"rev-vdW-DF2": [0.0, 0.0, 0.0], "r²SCAN+rVV10": [0.0, 0.0, 0.0], "optB88-vdW": [0.0, 0.0, 0.0], "RPBE": [0.0, 0.0, 0.0], "range": [0.0, 0.0, 0.0], "range_without_RPBE": [0.0, 0.0, 0.0]}}}, "in_rev-vdW-DF2": {"apart": {"CH2NH*": "C to 1 Si and 1 Ti; H to 1 Ti; N to 3 Ti", "CHNH*": "C to 1 Si and 2 Ti; N to 3 Ti", "H*": "H to 3 Ti"}, "along_the_path": {"before": {"eV_against_the_top_on_the_structures_mesh": -0.45, "parting_C1–H2_Å": 1.16, "bonded": "C to 1 Si and 1 Ti; H to 1 Ti; N to 3 Ti"}, "top": {"eV_against_the_top_on_the_structures_mesh": 0.0, "parting_C1–H2_Å": 1.69, "bonded": "C to 1 Si and 2 Ti; H to 1 Ti; N to 3 Ti"}, "after": {"eV_against_the_top_on_the_structures_mesh": -0.49, "parting_C1–H2_Å": 2.85, "bonded": "C to 1 Si and 2 Ti; H to 1 Si and 1 Ti; N to 3 Ti"}}, "at_the_top": {"bonds_to_the_slab_Å": {"C1–Si(s)": [1.99], "C1–Ti(s)": [2.15, 2.46], "H2–Ti(s)": [1.78], "N4–Ti(s)": [2.13, 2.19, 2.26]}, "own_bonds_Å": {"C1–H3": 1.1, "C1–N4": 1.41, "N4–H5": 1.03}, "bader_charge_e": -1.52, "bader_charges_e": {"C1": -0.38, "H2": -0.26, "H3": 0.07, "N4": -1.31, "H5": 0.36}, "work_function_eV": {"clean": 4.54, "with_it": 4.23}, "d_band_centre_of_the_bonded_atoms_when_clean_eV": 0.95, "moment_of_the_cell_μB": {"clean": 2.07, "with_it": 2.66}, "largest_move_of_a_slab_atom_Å": 0.3, "wavenumbers_cm-1": "789i 258 311 359 390 549 595 723 929 1052 1111 1273 1528 3019 3257", "structure_Å": "C1 0.00 0.00 1.36; H2 0.80 -1.47 1.58; H3 -0.38 -0.01 2.39; N4 1.03 0.92 1.07; H5 1.52 1.21 1.94; Ti(s) 1.24 -1.01 -0.07; Ti(s) -0.43 1.88 -0.16; Si(s) -1.30 -0.54 -0.04; Ti(s) 2.56 1.70 -0.27"}}, "notes": ["No barrier was sought between the gas and its adsorbed state."], "doubts": ["Some of these results are doubtful; see the notes after them."], "notes_on_the_results": {"doubts": ["CH2NH* has no spin in r²SCAN+rVV10, which would make the slab a stronger magnet. Its energy includes rev-vdW-DF2's change with spin less the clean slab's, of -0.02 eV.", "CH2NH* had the program's warning on its electronic state: unconfirmed state.", "CHNH* has no spin in r²SCAN+rVV10, which would make the slab a stronger magnet. Its energy includes rev-vdW-DF2's change with spin less the clean slab's, of -0.01 eV.", "CHNH* had the program's warning on its electronic state: unconfirmed state.", "H* has no spin in r²SCAN+rVV10, which would make the slab a stronger magnet. Its energy includes rev-vdW-DF2's change with spin less the clean slab's, of -0.03 eV.", "H* had the program's warning on its electronic state: changed order, unconfirmed state.", "The top has no spin in r²SCAN+rVV10, which would make the slab a stronger magnet. Its energy includes rev-vdW-DF2's change with spin less the clean slab's, of -0.01 eV.", "The top had the program's warning on its electronic state: unconfirmed state."]}, "run_times": ["a search for a fragment's poses with the learned potential PET-MAD (95 atoms): 375 s on 16 vCPUs (Intel Xeon).", "a search for a step's saddles with the learned potential PET-MAD (95 atoms): 791 s on 16 vCPUs (Intel Xeon).", "rev-vdW-DF2 search for a saddle and its ends in our DFT code, with the learned potential PET-MAD choosing the steps, 2 runs (95 atoms): 1,829 to 2,468 s each on 16 vCPUs (AMD EPYC, Intel Xeon).", "rev-vdW-DF2 relaxation of a slab in our DFT code (90 atoms): 360 s on 16 vCPUs (AMD EPYC).", "rev-vdW-DF2 single point on a slab in our DFT code, with a search for lower electronic states, 5 runs (90 to 95 atoms): 53 to 2,087 s each on 16 vCPUs (AMD EPYC, Intel Xeon).", "r²SCAN+rVV10 single point on a slab in our DFT code, with a search for lower electronic states, 2 runs (90 to 95 atoms): 187 to 378 s each on 16 vCPUs (AMD EPYC, Intel Xeon).", "optB88-vdW single point on a slab in our DFT code, with a search for lower electronic states, 2 runs (90 to 95 atoms): 1,603 to 1,966 s each on 16 vCPUs (Intel Xeon).", "RPBE single point on a slab in our DFT code, with a search for lower electronic states, 2 runs (90 to 95 atoms): 799 to 1,046 s each on 16 vCPUs (AMD EPYC).", "searches for saddles and their ends with a learned potential, and not DFT (95 atoms): 25 s on one shared H100.", "rev-vdW-DF2 force constants of an adsorbate by finite differences in our DFT code (95 atoms): 2,714 s on 16 vCPUs (Intel Xeon)."]}